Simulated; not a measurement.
{"formula": "Y2Ni3CuAs4", "space_group": "P-4m2", "property": "optical response and colour of a metal", "method": {"name": "r²SCAN", "program": "dft", "known_error": "In our tests on 21 metals, its reflectance near 633 nm missed the measured one by 4 percentage points in the median, but by 19 to 28 in copper, TiN and AuAl₂, and in an earlier test by 38 in VN."}, "notes": ["The spectrum is that of independent particles, without local fields or spin–orbit coupling. The free electrons' damping isn't calculated, but taken as 0.1 eV. The transitions between bands are smeared by 0.1 eV, and their lifetimes, which would smooth peaks and dips, are left out.", "A reflectance is a flat surface's at normal incidence, and the colour is that of its mirror reflection in daylight. They and ε are means over polarisations. The film is free-standing and has that mean ε, and the sunlight is AM1.5G. The sphere is far smaller than the wavelength, and a value for a range is a mean over photon energy.", "The lowest plasmon is taken as the first energy at which ε₁ rises through zero with an ε₂ under 2, or under 5 if that zero is sharp. The strongest peak of energy loss can lie far higher. Over 8 eV ε₁ often grazes zero, so the plasmon can be many eV wide, and another zero could have counted. Its energy hasn't been tested against measurement."], "structure": {"cell": {"a": 4.143, "c": 9.417}, "sites": [["Y", "2g", 0, 0.5, 0.251], ["Ni", "1a", 0, 0, 0], ["Ni", "2g", 0, 0.5, 0.618], ["Cu", "1b", 0.5, 0.5, 0], ["As", "1c", 0.5, 0.5, 0.5], ["As", "1d", 0, 0, 0.5], ["As", "2g", 0, 0.5, 0.8644]], "relaxed_in": "r²SCAN", "starting_structure": "a calculated one from the Alexandria database"}, "values": {"unscreened_plasma_energy_of_free_electrons_eV": 3.59, "least_unscreened_plasma_energy_over_polarisations_eV": 3.07, "polarisation_of_plasmon_and_onset": "across c", "lowest_plasmon_eV": 17.54, "interband_onset_eV": null, "reflectance_percent": {"450 nm": 49, "550 nm": 51, "633 nm": 50, "650 nm": 50}, "permittivity_at_633_nm": {"ε1": 3.0, "ε2": 18}, "interband_ε2": {"0.5 eV": 53, "0.75 eV": 46, "1 eV": 28, "1.25 eV": 18, "1.5 eV": 16, "2 eV": 18, "3 eV": 12, "5 eV": 8.9}, "colour_CIELAB": {"L*": 76, "a*": -2, "b*": 1, "C*": 2}, "sunlight_absorbed_by_an_opaque_piece_percent": 45, "daylight_through_a_10_nm_film_percent": 25, "width_of_hyperbolic_range_eV": 0.0, "absorption_of_a_small_sphere_in_water_um2_per_um3": {"400 to 700 nm": 16, "700 to 1350 nm": 6.7}, "mean_interband_ε2_from_800_to_2500_nm": 31}, "ground_state": {"method": "r²SCAN", "program": "dft", "energy_above_hull_meV_per_atom": 80, "magnetic_order": "none"}, "notes_on_the_results": {"notes": ["The free electrons' plasma energy is 3.59 eV (3.8 across c and 3.1 along c). The plasmon is given for light polarised across c, where the crystal conducts best. That polarisation's ε₁ first rises through zero at 1.47 eV, but with an ε₂ of 18 that is too damped to count as a plasmon. The lowest zero that is sharp, or has little loss, is the plasmon at 17.54 eV.", "Up to 8 eV, the mean ε₂ of the transitions between bands has a local peak of 9.4 at 6.5 eV. For light polarised across c, the ε₂ of the transitions between bands is already over 1 at 0.3 eV, the lowest energy that is looked at, so no onset is given. A clear window, in which it stays under 1 just above the plasmon, is looked for only where the plasmon lies under 5 eV.", "At 633 nm, depending on the polarisation, it reflects 51% across c and 47% along c, a contrast of 3 points by the unrounded values.", "The absorption of a small sphere of it in water has no strong, clear peak between 0.5 and 5 eV, but rises to 53 μm² per μm³ by 5 eV. The sphere's plasmon needs ε₁ near −3.5 and a small ε₂.", "From 4.49 eV to 5.74 eV, ε₁ is negative for one polarisation and positive for another, and that is the widest of several such stretches. But to count as hyperbolic it has to be larger in size than ε₂ in both, and no such range is 0.05 eV wide. Within that stretch it comes nearest at 5.26 eV, where ε is −1.1 + 8.2i across c and 0.93 + 7.1i along c."]}, "run_times": {"this_property": ["r²SCAN single point with independent-particle optics (10 atoms, 384 k-points, 192-point k-mesh for the optics, 152 bands, k·p interpolation between the k-points): 2.5 min on 4 vCPUs (Intel Xeon)."]}}